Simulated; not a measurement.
{"material": "amorphous Ba₀.₈Ge₀.₂O₁.₂ on GaSb", "family": "amorphous insulators on silicon, germanium and other cubic channels", "design": {"channel": "GaSb", "host": "Ba", "guest": "Ge", "share": 0.2, "nitrogen": 0}, "what": "one cell of amorphous Ba₀.₈Ge₀.₂O₁.₂", "formula": "Ba36Ge9O54", "method": "Quenched from the melt with the learned potential PET-MAD, which also gave the vibrations, and relaxed with its cell in r²SCAN (our DFT code). The gap with vibrations is from one snapshot, so its difference from the gap at rest is noisy. A gap is at Γ. It passes over one filled level for every 20 anions, and up to as many empty ones that are spread over fewer than ten atoms. Our DFT code is version 0.2.0, and VASP is version 6.6.1, in our patched build r10. PET-MAD gives forces in two ways, as the gradient of its energy and by a quicker direct prediction, which needn't agree with it. This cell was quenched with the gradient, and the glasses in the method's own check against measurements with the direct forces. The optical permittivity is from r²SCAN in VASP.", "check_against_measurements": {"summary": "This method failed its check, against internal photoemission from one group on 12 channels and photoemission from seven groups on silicon. Between channels, a change in the insulator's conduction edge over the channel's valence edge was 0.68 eV off (root mean square), where 0.5 was allowed and predicting no change gives 0.70. A change of insulator was 0.69 eV off for electrons, against 0.64, and 0.87 for holes, against 0.92. Without silica, both were about twice as far off as predicting no change. Against internal photoemission, the conduction edges of insulators other than silica lay 0.5 eV too low on silicon, on average, and 0.5 eV too high on germanium. Barriers for holes were 0.7 eV too high on average, and Al₂O₃'s and HfO₂'s on silicon 0.9 to 2.3 eV too high. Nine of the alloy channels weren't compared, SiGe among them. The channel's gap, which the barrier for electrons subtracts, is unchecked, as are the density, the permittivity and the bonds.", "properties": {}}, "caveats": ["By our own rule, a cell is partly crystallised if its cations' strongest Bragg peak is over half a perfect crystal's. Glassy ones have 0.15 to 0.4 of it, and some lie between.", "The hybrid's gaps of these glasses can miss those of real films by about 2 eV either way. Silica's is 9.9 eV against a measured 8.9 (Afanas'ev and Stesmans, 2000)."], "quench_ps": 13.8, "partly_crystallised": false, "density_g_cm3": 5.09, "optical_permittivity_zz": 3.364, "gap_ev": {"r2scan": 2.861, "hse06": 3.753, "dielectric_dependent_pbe0": 4.872, "dielectric_dependent_pbe0_with_vibrations": 4.66}, "cations": {"Ba": {"anions_around": 5.528, "median_bond_angstrom": 2.727}, "Ge": {"anions_around": 4.0, "median_bond_angstrom": 1.764}}, "largest_force_left_ev_angstrom": 0.024, "structure_from_learned_potential": {"lattice_angstrom": [[12.854, 0.0, 0.0], [0.0, 12.854, 0.0], [0.0, 0.0, 12.854]], "sites_fractional": [["O", 0.8388, 0.4203, 0.3032], ["Ba", 0.2549, 0.0303, 0.0608], ["Ba", 0.7648, 0.9965, 0.507], ["O", 0.6486, 0.1558, 0.0769], ["O", 0.0496, 0.804, 0.5742], ["Ge", 0.3567, 0.8775, 0.7975], ["O", 0.0566, 0.4754, 0.0388], ["Ba", 0.5693, 0.315, 0.4321], ["Ge", 0.3058, 0.3723, 0.4323], ["O", 0.5879, 0.9149, 0.4003], ["Ba", 0.9659, 0.9334, 0.0426], ["O", 0.6229, 0.1211, 0.3404], ["Ge", 0.3817, 0.63, 0.8148], ["O", 0.6386, 0.6674, 0.5612], ["O", 0.3085, 0.7506, 0.8404], ["Ba", 0.1412, 0.4233, 0.7016], ["O", 0.7531, 0.9725, 0.0032], ["O", 0.4448, 0.1994, 0.7854], ["Ba", 0.4401, 0.7985, 0.0213], ["O", 0.9638, 0.3851, 0.5888], ["Ge", 0.7121, 0.4561, 0.2636], ["Ba", 0.6194, 0.2401, 0.7116], ["O", 0.4322, 0.3622, 0.0768], ["O", 0.8883, 0.6142, 0.9753], ["Ba", 0.8013, 0.9722, 0.7908], ["O", 0.41, 0.7217, 0.4379], ["O", 0.8374, 0.1057, 0.6465], ["O", 0.8182, 0.6566, 0.6738], ["Ba", 0.9957, 0.7265, 0.7424], ["Ba", 0.9376, 0.5919, 0.1836], ["Ba", 0.025, 0.4009, 0.4034], ["Ba", 0.3569, 0.1223, 0.6127], ["O", 0.6083, 0.391, 0.847], ["O", 0.0658, 0.7509, 0.1397], ["O", 0.2712, 0.8263, 0.1216], ["O", 0.3974, 0.4351, 0.3472], ["O", 0.451, 0.6384, 0.699], ["Ba", 0.1681, 0.122, 0.3302], ["O", 0.2877, 0.5321, 0.8235], ["O", 0.2047, 0.3244, 0.3531], ["O", 0.174, 0.0766, 0.5421], ["Ba", 0.0066, 0.1725, 0.5621], ["Ba", 0.1899, 0.6393, 0.0096], ["O", 0.3329, 0.9033, 0.6683], ["Ba", 0.7312, 0.7161, 0.0556], ["Ba", 0.5082, 0.8277, 0.5975], ["Ba", 0.9816, 0.7707, 0.3922], ["O", 0.2714, 0.1886, 0.1683], ["Ba", 0.7991, 0.4999, 0.5249], ["Ba", 0.2366, 0.6098, 0.3493], ["O", 0.2987, 0.9735, 0.873], ["Ba", 0.6975, 0.3597, 0.0125], ["O", 0.9704, 0.1899, 0.3688], ["O", 0.5607, 0.7683, 0.1686], ["Ba", 0.8148, 0.2102, 0.2605], ["Ba", 0.5118, 0.062, 0.9086], ["O", 0.8047, 0.7836, 0.4775], ["O", 0.1911, 0.8076, 0.3274], ["O", 0.6458, 0.5155, 0.3681], ["O", 0.8822, 0.3929, 0.9281], ["Ba", 0.6373, 0.9629, 0.1807], ["Ba", 0.4155, 0.3726, 0.8851], ["O", 0.654, 0.4007, 0.5963], ["Ba", 0.1096, 0.0287, 0.7892], ["O", 0.0597, 0.2454, 0.7827], ["Ba", 0.4681, 0.5579, 0.5161], ["O", 0.644, 0.3409, 0.2346], ["Ba", 0.0322, 0.2482, 0.9834], ["Ba", 0.2069, 0.8829, 0.5204], ["Ge", 0.9622, 0.5052, 0.9384], ["Ba", 0.6626, 0.7219, 0.3398], ["Ba", 0.478, 0.5248, 0.1725], ["Ba", 0.878, 0.3013, 0.7486], ["O", 0.1099, 0.963, 0.1978], ["O", 0.3831, 0.2851, 0.5021], ["O", 0.7091, 0.8608, 0.6527], ["Ge", 0.7559, 0.1113, 0.0044], ["Ba", 0.2399, 0.376, 0.1542], ["O", 0.0376, 0.5895, 0.3537], ["O", 0.2902, 0.5723, 0.1571], ["Ba", 0.402, 0.8521, 0.296], ["O", 0.0851, 0.0687, 0.9693], ["O", 0.7111, 0.5339, 0.1505], ["O", 0.7386, 0.1585, 0.8766], ["O", 0.564, 0.0824, 0.5491], ["Ba", 0.471, 0.1985, 0.1839], ["Ge", 0.1566, 0.8346, 0.1974], ["O", 0.4912, 0.8775, 0.8226], ["O", 0.0305, 0.5317, 0.8233], ["O", 0.2492, 0.467, 0.5139], ["Ge", 0.7489, 0.7433, 0.5951], ["O", 0.8683, 0.1562, 0.0682], ["O", 0.8128, 0.7616, 0.2135], ["Ba", 0.6351, 0.5611, 0.7639], ["Ge", 0.5382, 0.0437, 0.4194], ["O", 0.4741, 0.6143, 0.9158], ["O", 0.4062, 0.0432, 0.3871], ["O", 0.4698, 0.9957, 0.0916], ["O", 0.9695, 0.8962, 0.8422]]}, "structure_after_r2scan": {"lattice_angstrom": [[13.039, -0.279, 0.126], [-0.279, 12.607, 0.15], [0.126, 0.15, 12.832]], "sites_fractional": [["O", 0.8174, 0.4301, 0.2959], ["Ba", 0.2541, 0.0306, 0.077], ["Ba", 0.8193, 0.0279, 0.4755], ["O", 0.659, 0.1586, 0.0763], ["O", 0.0969, 0.6982, 0.6251], ["Ge", 0.3707, 0.8745, 0.81], ["O", 0.0151, 0.4829, 0.0509], ["Ba", 0.5531, 0.3217, 0.4291], ["Ge", 0.2963, 0.3765, 0.441], ["O", 0.6019, 0.9215, 0.3973], ["Ba", 0.9585, 0.9397, 0.0495], ["O", 0.668, 0.1357, 0.3638], ["Ge", 0.3938, 0.6242, 0.8251], ["O", 0.6429, 0.6828, 0.5442], ["O", 0.3205, 0.7423, 0.8466], ["Ba", 0.1409, 0.5088, 0.669], ["O", 0.7382, 0.9738, 0.9823], ["O", 0.4417, 0.18, 0.7773], ["Ba", 0.418, 0.7951, 0.0441], ["O", 0.9642, 0.4119, 0.5692], ["Ge", 0.6937, 0.463, 0.253], ["Ba", 0.6166, 0.2328, 0.7085], ["O", 0.4072, 0.3322, 0.0664], ["O", 0.8651, 0.6208, 0.9538], ["Ba", 0.8176, 0.9917, 0.7769], ["O", 0.3901, 0.753, 0.4599], ["O", 0.8679, 0.1228, 0.632], ["O", 0.8291, 0.6506, 0.6382], ["Ba", 0.9626, 0.7225, 0.772], ["Ba", 0.9221, 0.6139, 0.1786], ["Ba", 0.0068, 0.3814, 0.3853], ["Ba", 0.3629, 0.1172, 0.6003], ["O", 0.5912, 0.3855, 0.8415], ["O", 0.0705, 0.7482, 0.1333], ["O", 0.2698, 0.827, 0.1731], ["O", 0.3739, 0.4135, 0.3277], ["O", 0.4639, 0.6359, 0.707], ["Ba", 0.1401, 0.0909, 0.3479], ["O", 0.2948, 0.5259, 0.8254], ["O", 0.1861, 0.3007, 0.4059], ["O", 0.1774, 0.0427, 0.555], ["Ba", 0.0536, 0.1895, 0.5791], ["Ba", 0.1761, 0.6201, 0.9942], ["O", 0.3504, 0.9104, 0.681], ["Ba", 0.7077, 0.7243, 0.0265], ["Ba", 0.5348, 0.8486, 0.613], ["Ba", 0.9981, 0.7013, 0.4606], ["O", 0.2733, 0.1629, 0.2157], ["Ba", 0.788, 0.4973, 0.5039], ["Ba", 0.2343, 0.6169, 0.315], ["O", 0.3109, 0.9552, 0.8979], ["Ba", 0.6879, 0.3624, 0.9992], ["O", 0.9452, 0.1633, 0.3707], ["O", 0.548, 0.7739, 0.179], ["Ba", 0.8084, 0.2212, 0.2416], ["Ba", 0.5154, 0.0603, 0.9199], ["O", 0.8245, 0.7934, 0.4583], ["O", 0.1453, 0.8066, 0.3524], ["O", 0.6293, 0.5191, 0.3596], ["O", 0.8666, 0.3952, 0.9102], ["Ba", 0.6503, 0.9579, 0.1763], ["Ba", 0.3991, 0.351, 0.8693], ["O", 0.6499, 0.4001, 0.5935], ["Ba", 0.1319, 0.0271, 0.803], ["O", 0.0516, 0.2295, 0.7721], ["Ba", 0.4556, 0.5814, 0.511], ["O", 0.6249, 0.3461, 0.2209], ["Ba", 0.0271, 0.2571, 0.9633], ["Ba", 0.2256, 0.8365, 0.5499], ["Ge", 0.9417, 0.5094, 0.9385], ["Ba", 0.6717, 0.7303, 0.3247], ["Ba", 0.4688, 0.5121, 0.1323], ["Ba", 0.8822, 0.3091, 0.7266], ["O", 0.0972, 0.961, 0.1978], ["O", 0.3788, 0.3152, 0.5282], ["O", 0.7389, 0.8587, 0.6526], ["Ge", 0.7564, 0.1131, 0.9929], ["Ba", 0.2432, 0.3481, 0.1796], ["O", 0.0421, 0.5685, 0.3299], ["O", 0.2865, 0.5582, 0.1337], ["Ba", 0.4089, 0.8843, 0.3105], ["O", 0.101, 0.0854, 0.9787], ["O", 0.6995, 0.5483, 0.1429], ["O", 0.7395, 0.1717, 0.8685], ["O", 0.5776, 0.0711, 0.566], ["Ba", 0.4724, 0.187, 0.1935], ["Ge", 0.1398, 0.8327, 0.2159], ["O", 0.5029, 0.8763, 0.8338], ["O", 0.0348, 0.5423, 0.8401], ["O", 0.2591, 0.4983, 0.4929], ["Ge", 0.7606, 0.7502, 0.5747], ["O", 0.8723, 0.1442, 0.0548], ["O", 0.7939, 0.7982, 0.1688], ["Ba", 0.6384, 0.5502, 0.7439], ["Ge", 0.5737, 0.0527, 0.4308], ["O", 0.4767, 0.6111, 0.9315], ["O", 0.4506, 0.0832, 0.39], ["O", 0.4681, 0.9964, 0.107], ["O", 0.9758, 0.9083, 0.8453]]}, "run_times": ["r²SCAN and HSE06 on the channel's crystal in our DFT code (8 atoms): 64 s on 16 vCPUs (AMD EPYC).", "melt and quench of the insulator on the channel with PET-MAD, 10 runs (243 atoms): 666 to 3,093 s each on 16 vCPUs (AMD EPYC, Intel Xeon).", "r²SCAN relaxation of the stack in our DFT code, 10 runs (243 atoms): 465 to 885 s each on 16 vCPUs (AMD EPYC, Intel Xeon).", "melt, quench and vibrations of the glass with PET-MAD, on its energy's gradient, 6 runs (99 atoms): 2,033 to 2,617 s each on 4 vCPUs (Intel Xeon).", "r²SCAN relaxation of the glass in our DFT code, 6 runs (99 atoms): 360 to 919 s each on 16 vCPUs (AMD EPYC, Intel Xeon).", "levels of the glass in our DFT code, once with HSE06 and twice with dielectric-dependent PBE0, 6 runs (99 atoms): 356 to 671 s each on 16 vCPUs (AMD EPYC, Intel Xeon)."]}